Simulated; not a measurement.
{"material": "amorphous Si₆₈B₂₂Mg₁₀ oxide", "nominal_atomic_percent": {"B": 7.89, "Mg": 3.58, "O": 64.16, "Si": 24.37}, "how_its_cells_were_made": "The learned potential PET-MAD-S 1.6 cooled 6 melts of about 101 atoms (starting temperature 4300 to 4500 K) at 120 K/ps, with its pressure corrected to DFT's, to 45% of their starting temperature, and then to 300 K in a few ps. VASP, in r²SCAN+rVV10 without spin, then relaxed each glass's atoms and volume at 0 K. Springs kept the hot anions from pairing. So fast a quench leaves more disorder than a real glass has, and the composition may really crystallise or unmix.", "cell": "Number 4 of 6. One cell's values scatter about the glass's.", "atoms_in_the_cell": {"B": 8, "Mg": 3, "O": 65, "Si": 25}, "structure": {"method": "A learned potential's quench, last relaxed in r²SCAN+rVV10 by our DFT code.", "cubic_cell_side_angstrom": 11.195, "positions_angstrom": {"B": [[3.73, 5.04, 7.2], [3.31, 1.82, 1.45], [11.15, 9.36, 8.42], [4.0, 3.76, 0.07], [6.13, 2.55, 4.48], [3.49, 0.13, 6.16], [2.59, 6.5, 4.92], [1.42, 6.39, 0.15]], "Mg": [[7.39, 4.16, 7.77], [2.26, 10.36, 2.24], [2.94, 8.88, 4.65]], "O": [[0.63, 10.03, 7.45], [1.37, 6.09, 10.03], [10.49, 9.72, 4.77], [4.92, 9.81, 8.32], [6.55, 9.87, 3.99], [10.09, 5.25, 2.17], [9.71, 8.85, 11.01], [1.47, 2.77, 4.19], [1.4, 9.12, 3.41], [1.05, 1.36, 8.01], [5.34, 3.73, 0.36], [3.74, 3.68, 7.21], [6.47, 6.21, 11.05], [9.79, 9.3, 8.43], [5.06, 0.01, 10.47], [10.39, 4.19, 10.95], [4.94, 3.02, 4.98], [3.93, 9.88, 3.13], [5.57, 6.77, 8.65], [0.25, 3.0, 1.84], [8.62, 0.3, 4.59], [5.6, 7.92, 2.63], [6.25, 2.73, 7.25], [9.54, 0.03, 0.93], [6.7, 10.66, 6.4], [7.67, 8.08, 9.53], [3.53, 6.95, 3.91], [4.15, 1.16, 6.7], [3.0, 9.68, 10.34], [5.3, 8.51, 10.57], [4.12, 10.1, 5.92], [2.29, 5.14, 4.89], [2.83, 5.66, 8.02], [5.81, 8.14, 6.42], [7.15, 3.36, 4.1], [3.57, 4.69, 10.38], [6.24, 1.19, 4.37], [10.32, 3.2, 8.46], [1.17, 5.44, 1.09], [0.8, 10.06, 0.57], [2.1, 7.45, 5.66], [0.69, 8.77, 9.41], [11.07, 0.78, 3.35], [7.22, 5.8, 6.83], [4.67, 5.71, 1.76], [9.26, 1.9, 10.4], [10.88, 4.64, 4.59], [7.16, 4.84, 1.96], [10.73, 7.16, 3.96], [7.1, 1.19, 0.54], [0.93, 3.6, 6.61], [6.01, 10.26, 1.51], [8.51, 5.66, 4.13], [10.22, 9.07, 2.31], [4.6, 5.8, 6.48], [5.9, 5.75, 4.07], [2.15, 0.13, 5.85], [1.59, 3.56, 9.19], [2.21, 1.23, 2.16], [10.8, 0.82, 5.94], [8.12, 4.16, 9.5], [1.72, 7.7, 0.47], [3.09, 2.93, 0.71], [4.49, 1.17, 1.52], [8.14, 10.68, 9.99]], "Si": [[10.35, 9.83, 0.93], [11.06, 4.44, 1.18], [5.9, 6.61, 7.04], [0.88, 2.0, 2.91], [8.49, 0.68, 11.05], [11.07, 8.7, 3.65], [4.58, 9.78, 9.89], [1.1, 4.08, 5.1], [4.88, 6.57, 3.12], [9.45, 3.42, 9.85], [0.85, 0.29, 6.83], [4.84, 2.66, 6.58], [0.65, 2.94, 8.04], [8.79, 9.21, 9.72], [5.47, 9.66, 6.8], [7.2, 4.91, 3.6], [1.58, 9.0, 10.7], [10.21, 0.11, 4.62], [5.96, 5.13, 0.93], [5.69, 0.41, 0.71], [6.27, 7.36, 9.96], [2.33, 4.97, 9.38], [10.06, 5.72, 3.72], [7.07, 11.11, 4.87], [5.47, 9.51, 2.83]]}}, "density": {"method": "The volume that VASP's r²SCAN+rVV10 gave after the learned potential's quench.", "known_error": "It was 4% from the measured density (root mean square) in 45 oxide glasses and dense films.", "g_per_cm3": 2.25}, "thermal_conductivity": {"method": "Calculated by the harmonic theory of Allen and Feldman, in r²SCAN+rVV10 without spin, by our plane-wave PAW DFT code. That relaxed the cell's atoms again at its volume, to 0.003 eV/Å, and found its force constants by perturbation theory, at 500 eV and Γ. They were interpolated to 4×4×4 wavevectors, with the long-ranged forces of the Born charges. A mode's diffusivity sums its couplings to the others by the heat flux, and we gave that sum's delta function a Gaussian's standard deviation of 1.6 meV, which is four spacings of the lower half of the modes. The modes have Bose–Einstein statistics, and the structure is frozen at every temperature. Anharmonicity, the long free paths of sound waves, any electrons' heat and a film's interfaces are left out.", "known_error": "It usually reads low, and it failed its check on films. For about 55 bulk oxide glasses at room temperature, it gave a median 0.8 of the measured value, and 0.65 to 1.1 for eight in ten. About a quarter of those were measured as diffusivities, which we multiplied by our own heat capacities. For 19 oxide and nitride films the median was 0.8 too, but that range was 0.5 to 1.6, and it predicted the changes between one laboratory's films no better than assuming none. In–Zn and In–Ga–Zn oxides read 0.45 to 0.75, and no oxide of Hf or Zr could be checked. Other temperatures are nearly unchecked, and the cold values can be much lower still, as Si₃N₄'s was at 100 K.", "at_300_k_w_per_m_k": 0.933, "along_x_y_and_z_at_300_k_w_per_m_k": [1.01, 1.01, 0.783], "by_temperature_w_per_m_k": {"100 K": 0.478, "150 K": 0.658, "200 K": 0.78, "250 K": 0.868, "300 K": 0.933, "400 K": 1.02, "500 K": 1.08, "600 K": 1.12}}, "dielectric_response": {"method": "Perturbation theory in r²SCAN+rVV10 by our DFT code, on a shifted 2×2×2 mesh, with the ions' part from the harmonic modes at Γ. One soft mode can dominate that part in a cell.", "known_error": "These weren't themselves checked against measurements. In 356 oxide cells both constants were a median 2% above those of a method in VASP, whose static constant erred by about 25% against measured oxides. That one was 1.6 to 1.8 times too high for five of nine films with much La or Zr, and only 0.4 to 0.6 of the four highest measured constants, those of Nb₂O₅, SrTa₂O₆, LaLuO₃ and a bismuth borate.", "electronic_dielectric_constant": 2.22, "static_dielectric_constant": 4.12, "mean_born_charges_e": {"B": 2.21, "Mg": 1.95, "O": -1.61, "Si": 3.24}}, "run_times": ["r²SCAN+rVV10 relaxation, perturbation theory with a field and Allen–Feldman sums in our DFT code (101 atoms): 440 s on 16 vCPUs (AMD EPYC)."]}